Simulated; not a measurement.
{"series": "Permittivity and gap: perovskite SrTiO₃ with n times 1 Sn for Ti, with its cations in a quasi-random order, stress-free", "what_changes": "the share", "about": "These values are gathered from the members' own records, and the series may have further members that aren't given here. A pair of members is compared in the methods that have both. The methods disagree on it if two put it in opposite orders, each by more than any stated margin, and it's otherwise too close to tell if one is within that margin. Signs are counted likewise. A percentage is null where the mean size is within the margin. Agreement between methods doesn't show that they're right.", "quantities": [{"quantity": "1000 over the mean static permittivity"}, {"quantity": "the permittivity between fields of ±1 MV/cm along the most polarisable axis", "methods_and_checks": [{"for": ["n = 0"], "about": "DFT in VASP at 0 K, in small ordered cells, from structures that the learned potential PET-MAD proposed. Each functional has its own relaxations. Of the checks against measurements that bear on such cells, r²SCAN+rVV10 passed none and missed 1, as the members' records say."}, {"for": ["n = 1 in 8 formula units, Sr₈Ti₇SnO₂₄", "n = 2 in 8 formula units, Sr₈Ti₆Sn₂O₂₄", "n = 3 in 8 formula units, Sr₈Ti₅Sn₃O₂₄", "n = 4 in 8 formula units, Sr₈Ti₄Sn₄O₂₄"], "about": "DFT in VASP at 0 K, in small ordered cells, from structures that the learned potential PET-MAD proposed. Each functional has its own relaxations. Of the checks against measurements that bear on such cells, r²SCAN+rVV10 passed none and missed 1, as the members' records say. A doped cell is one arrangement in one shape of cell, either of which can decide the sign of a change."}, {"for": ["n = 5 in 8 formula units, Sr₈Ti₃Sn₅O₂₄", "n = 6 in 8 formula units, Sr₈Ti₂Sn₆O₂₄", "n = 7 in 8 formula units, Sr₈TiSn₇O₂₄"], "about": "DFT in VASP at 0 K, in small ordered cells, from structures that the learned potential PET-MAD proposed. Each functional has its own relaxations. For such cells it has no check against measurements. A doped cell is one arrangement in one shape of cell, either of which can decide the sign of a change."}], "members": [{"member": "n = 0", "note": "The field switches it in r²SCAN+rVV10 and PBEsol. Its own record lists a doubt.", "PBEsol": 267.0, "LDA": 195.0}, {"member": "n = 1 in 8 formula units, Sr₈Ti₇SnO₂₄", "note": "The field switches it in every functional. Its own record lists a doubt.", "PBEsol": 217.0, "LDA": 182.0}, {"member": "n = 2 in 8 formula units, Sr₈Ti₆Sn₂O₂₄", "note": "As the cell repeats, its added Sn atoms form endless rows of sites under 4 Å apart. The field switches it in PBEsol. Its own record lists a doubt.", "PBEsol": 139.0, "LDA": 111.0}, {"member": "n = 3 in 8 formula units, Sr₈Ti₅Sn₃O₂₄", "note": "As the cell repeats, its added Sn atoms form endless sheets of sites under 4 Å apart. The field switches it in every functional. Its own record lists a doubt.", "PBEsol": 153.0, "LDA": 127.0}, {"member": "n = 4 in 8 formula units, Sr₈Ti₄Sn₄O₂₄", "note": "As the cell repeats, its added Sn atoms form an endless network of sites under 4 Å apart. The field switches it in r²SCAN+rVV10 and PBEsol. Its own record lists a doubt.", "PBEsol": 91.1, "LDA": 70.5}, {"member": "n = 5 in 8 formula units, Sr₈Ti₃Sn₅O₂₄", "note": "As the cell repeats, its remaining Ti atoms form endless sheets of sites under 4 Å apart. The field switches it in r²SCAN+rVV10 and the LDA. Its own record lists a doubt.", "PBEsol": 33.4, "LDA": 86.2}, {"member": "n = 6 in 8 formula units, Sr₈Ti₂Sn₆O₂₄", "note": "As the cell repeats, its remaining Ti atoms form endless rows of sites under 4 Å apart.", "PBEsol": 25.2, "LDA": 23.3}, {"member": "n = 7 in 8 formula units, Sr₈TiSn₇O₂₄", "PBEsol": 22.9, "LDA": 20.8}], "agreement": {"margin": 5.8, "all methods": {"on_each_member's_sign": {"agree": 8, "disagree": 0}, "on_each_pair's_order": {"agree": 26, "disagree": 1, "too_close_to_tell": 1}}}}, {"quantity": "the gap, in eV", "methods_and_checks": [{"for": ["n = 0"], "about": "DFT in VASP at 0 K, in small ordered cells, from structures that the learned potential PET-MAD proposed. Each functional has its own relaxations, but for the hybrids and any G₀W₀, which are on the r²SCAN+rVV10 structures. Of the checks against measurements that bear on such cells, HSE06 passed 1 and missed none, as the members' records say."}, {"for": ["n = 1 in 8 formula units, Sr₈Ti₇SnO₂₄", "n = 2 in 8 formula units, Sr₈Ti₆Sn₂O₂₄", "n = 3 in 8 formula units, Sr₈Ti₅Sn₃O₂₄", "n = 4 in 8 formula units, Sr₈Ti₄Sn₄O₂₄", "n = 5 in 8 formula units, Sr₈Ti₃Sn₅O₂₄", "n = 6 in 8 formula units, Sr₈Ti₂Sn₆O₂₄", "n = 7 in 8 formula units, Sr₈TiSn₇O₂₄"], "about": "DFT in VASP at 0 K, in small ordered cells, from structures that the learned potential PET-MAD proposed. Each functional has its own relaxations, but for the hybrids and any G₀W₀, which are on the r²SCAN+rVV10 structures. Of the checks against measurements that bear on such cells, HSE06 passed 1 and missed none, as the members' records say. A doped cell is one arrangement in one shape of cell, either of which can decide the sign of a change."}], "members": [{"member": "n = 0", "note": "Its own record lists a doubt.", "PBEsol": 2.12, "LDA": 1.98, "HSE06": 3.49, "dielectric-dependent hybrid": 3.42}, {"member": "n = 1 in 8 formula units, Sr₈Ti₇SnO₂₄", "note": "Its own record lists a doubt.", "PBEsol": 2.22, "LDA": 2.08, "HSE06": 3.67, "dielectric-dependent hybrid": 3.7}, {"member": "n = 2 in 8 formula units, Sr₈Ti₆Sn₂O₂₄", "note": "As the cell repeats, its added Sn atoms form endless rows of sites under 4 Å apart. Its own record lists a doubt.", "PBEsol": 2.2, "LDA": 2.1, "HSE06": 3.68, "dielectric-dependent hybrid": 3.79}, {"member": "n = 3 in 8 formula units, Sr₈Ti₅Sn₃O₂₄", "note": "As the cell repeats, its added Sn atoms form endless sheets of sites under 4 Å apart. Its own record lists a doubt.", "PBEsol": 2.27, "LDA": 2.08, "HSE06": 3.71, "dielectric-dependent hybrid": 3.9}, {"member": "n = 4 in 8 formula units, Sr₈Ti₄Sn₄O₂₄", "note": "As the cell repeats, its added Sn atoms form an endless network of sites under 4 Å apart. Its own record lists a doubt.", "PBEsol": 2.76, "LDA": 2.76, "HSE06": 4.33, "dielectric-dependent hybrid": 4.61}, {"member": "n = 5 in 8 formula units, Sr₈Ti₃Sn₅O₂₄", "note": "As the cell repeats, its remaining Ti atoms form endless sheets of sites under 4 Å apart. Its own record lists a doubt.", "PBEsol": 2.86, "LDA": 2.79, "HSE06": 4.38, "dielectric-dependent hybrid": 4.73}, {"member": "n = 6 in 8 formula units, Sr₈Ti₂Sn₆O₂₄", "note": "As the cell repeats, its remaining Ti atoms form endless rows of sites under 4 Å apart.", "PBEsol": 2.61, "LDA": 2.87, "HSE06": 4.32, "dielectric-dependent hybrid": 4.73}, {"member": "n = 7 in 8 formula units, Sr₈TiSn₇O₂₄", "PBEsol": 2.4, "LDA": 2.68, "HSE06": 4.12, "dielectric-dependent hybrid": 4.58}], "agreement": {"margin": 0.02, "all methods": {"on_each_member's_sign": {"agree": 8, "disagree": 0}, "on_each_pair's_order": {"agree": 22, "disagree": 2, "too_close_to_tell": 4}}}}]}